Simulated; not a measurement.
{"formula": "CoS2", "space_group": "Pbca", "property": "relaxed structure and ground state", "method": {"name": "HSEsol", "program": "dft", "in_general": "The crystal is relaxed with density functional theory in a plane-wave PAW code, using HSEsol, a hybrid of PBEsol with a quarter of exact exchange at short range, with spin. DFT starts from a learned potential's guess (PET-MAD or PET-OMat) where that lies near the starting structure, and from the starting structure too where the guess goes far. A few collinear magnetic orders are tried wherever a moment survives, and the relaxation keeps the starting symmetry unless such an order lowers it. All this is at 0 K, for perfectly ordered crystals, without zero-point energy, spin–orbit coupling, a Hubbard U or long-range dispersion forces. Here r²SCAN relaxes each crystal first and searches its magnetic orders. HSEsol then relaxes it again on a coarser k-mesh, and its energy is corrected to the usual mesh by the change that r²SCAN shows between the two. In HSE06, where we tested it, that leaves an error of about 2 meV per atom in an insulator, and up to 20 in a metal. Where both functionals give a crystal no moments and a gap of over 0.15 eV, and r²SCAN shows that the coarser mesh displaces its structure, that is corrected in the same way.", "caveats": ["The hcp Co that was compared keeps the crystal's symmetry. In our tests in HSE06, a state of its d orbitals with lower symmetry lay up to 0.11 eV per atom below that, though still above fcc Co.", "HSEsol keeps HSE06's screening length, which HSE06's authors chose partly by its agreement with 13 solids' measured band gaps."]}, "notes": ["HSEsol began from r²SCAN's result, and ran on a coarser k-mesh. Its energy is corrected to the usual mesh by the change that r²SCAN shows between the two, which in a metal leaves it uncertain by 5 to 20 meV per atom.", "The hcp Co that was compared keeps the crystal's symmetry. In our tests in HSE06, a state of its d orbitals with lower symmetry lay up to 0.11 eV per atom below that, though still above fcc Co."], "caution": "Some of these results are doubtful; see the notes after them.", "values": {"volume_Å3_per_atom": 14.03, "density_g_per_cm3": 4.85, "formation_energy_eV_per_atom": -0.57, "band_gap_eV": 0.0, "magnetic_order": "ferromagnetic", "net_spin_moment_μB_per_formula_unit": 1.0, "largest_atomic_spin_moment_μB": 1.03}, "structure": {"cell": {"a": 5.359, "b": 5.362, "c": 5.86}, "sites": [["Co", "4a", 0, 0, 0], ["S", "8c", 0.1124, 0.1138, 0.4012]], "relaxed_in": "HSEsol", "starting_structure": "a measured one from the Crystallography Open Database", "before_relaxation": {"space_group": "Pa-3", "cell": {"a": 5.538}, "sites": [["Co", "4a", 0, 0, 0], ["S", "8c", 0.3899, 0.3899, 0.3899]]}}, "measured": ["Measured at an unlisted temperature, in space group Pa-3: a = 5.538 Å (Nowack et al., Acta Crystallographica B, 1991; COD 9007682). The relaxed volume is 0.9% smaller. The relaxed crystal is less symmetric than the measured one: its cell's shape differs by strains of up to 5.9%, and its atoms are displaced by up to 0.07 Å."], "notes_on_the_results": {"notes": ["Relaxed CoS₂: space group Pbca, 12 atoms in the primitive cell, 14.03 Å³ per atom, 4.85 g/cm³", "The crystal began in space group Pa-3 with 12 atoms in the primitive cell, and lost some of that symmetry.", "Neighbours: Co has 6 S (2 at 2.23, 2 at 2.24 and 2 at 2.50 Å) [CoS₆ octahedron, uneven bonds, angles 85 to 95°]. S has 1 S at 2.07 Å and 3 Co (1 at 2.23, 1 at 2.24 and 1 at 2.50 Å). The shortest Co–Co distance is 3.79 Å.", "Formation energy: −0.570 eV per atom, from ferromagnetic fcc Co (space group Fm-3m; HSEsol puts this form 172 meV per atom lower than hcp Co) and orthorhombic S₈ (space group Fddd).", "Magnetism: ferromagnetic, with a net moment of 1.00 μB per formula unit (μ₀M = 0.277 T). The moments within atomic spheres, whose radii are about 0.4 of each atom's shortest bond and so grow with it, are Co 1.03 μB. r²SCAN searched the magnetic orders from 12 collinear starts, and its best with opposed spins was then relaxed in HSEsol too. In HSEsol that lies 13.8 meV per Co above parallel spins, give or take 60 on these k-meshes, which is too little to rank them. Only one of the two has a gap, so they may differ in the state of their orbitals and not just in the coupling of their spins. In r²SCAN itself, the best order with opposed spins lies 68 meV per Co above parallel spins.", "r²SCAN had relaxed the crystal to 14.07 Å³ per atom.", "Band gap (HSEsol): none, so it is a metal. The run keeps the crystal's symmetry, so it would miss a gap that needs orbitals or charges to order."]}, "run_times": {"this_calculation": ["r²SCAN single point, 9 runs (12 atoms): from 5 s (54 k-points, spin-polarised) to 19 s (5×5×5 k-mesh, spin-polarised) on 4 vCPUs, summing to 82 s.", "r²SCAN single point, 15 runs (spin-polarised): from 6 s (12 atoms, 9×9×9 k-mesh) to 29 s (24 atoms, 294 k-points) on 16 vCPUs, summing to 4.0 min.", "r²SCAN relaxation, 3 runs (spin-polarised): from 6 s (12 atoms, 250 k-points, 6 steps) to 96 s (24 atoms, 144 k-points, 6 steps) on 16 vCPUs, summing to 2.0 min.", "r²SCAN+U single point, 15 runs (12 atoms): from 4 s (32 k-points, spin-polarised, light settings) to 13 s (54 k-points, spin-polarised) on 4 vCPUs (AMD EPYC), summing to 2.0 min.", "r²SCAN+U single point, 7 runs (spin-polarised): from 7 s (12 atoms, 250 k-points, light settings) to 68 s (24 atoms, 128 k-points, light settings) on 16 vCPUs, summing to 3.4 min.", "r²SCAN+U search for the lowest filling of the orbitals, 2 runs (12 atoms, 3×3×3 k-mesh, spin-polarised, light settings): 4 to 10 s each on 4 vCPUs (AMD EPYC).", "HSEsol single point, 8 runs (12 atoms, 5×5×5 k-mesh, spin-polarised): 50 s to 14 min each on 16 vCPUs, summing to 38 min.", "PBEsol+U single point, 10 runs (12 atoms, 3×3×3 k-mesh, spin-polarised): 3 to 9 s each on 4 vCPUs (AMD EPYC), summing to 50 s.", "PBEsol+U search for the lowest filling of the orbitals, 3 runs (12 atoms, 3×3×3 k-mesh, spin-polarised, light settings): 3 to 29 s each on 4 vCPUs (AMD EPYC), summing to 47 s.", "PBEsol+U single point (12 atoms, 3×3×3 k-mesh, spin-polarised): 9 s on 4 vCPUs (AMD EPYC).", "HSEsol relaxation, 3 runs (12 atoms, 5×5×5 k-mesh, spin-polarised): from 3.6 min (4 steps) to 27 min (7 steps) on 16 vCPUs (AMD EPYC), summing to 43 min.", "Together these used 24 vCPU-hours."]}}